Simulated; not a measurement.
{"step": "Hacac* → acac* + H*", "abbreviations": {"Hacac": "acetylacetone (enol), C5H8O2", "acac": "acetylacetonate, C5H7O2"}, "face": "Pt(111)", "about": "Part of a network of reactions for the thermal atomic layer deposition of Pt on itself. The slab was cut from the crystal at rev-vdW-DF2's lattice (a = 3.954 Å), and is 6.8 Å thick, with its lowest 50% of atoms held. In rev-vdW-DF2's tests of this slab with Cl, CO and an adatom, a finer k-mesh than the energies' moved an energy of adsorption by up to 0.02 eV (1.5%), a wider cell (where the site was the same) by 0.03 eV (1.7%), and more held layers by 0.04 eV (2.7%), where the percentages are of those energies' mean size.", "method": "Plane-wave PAW DFT in our DFT code. rev-vdW-DF2 made the structures and vibrations, from starts that learned potentials proposed, and r²SCAN+rVV10, optB88-vdW and RPBE are single points on those structures. optB88-vdW is close kin to rev-vdW-DF2, so their agreement shows little, and RPBE has no dispersion, so it binds large fragments too weakly. A star marks what is adsorbed. Each fragment is alone in its cell on a clean face, where a film that grows is crowded and rough. Energies are electronic, with no zero-point energy unless they say so. The slab is Pt76, with its lowest 38 atoms held, in a cell of 1.29 nm² by 25 Å, with a dipole correction. Its k-mesh is 2×2 shifted for structures and 3×3 shifted for energies, which are extrapolated from a Gaussian smearing of 0.2 eV. Each energy had a search for lower electronic states. rev-vdW-DF2's also tested for a magnet, and the other methods have spin only where it found one. Wavenumbers are with the slab held still, so by the reduced mass the stretch of a bond to one of its atoms is too low, by up to about half where that atom is much the lighter. Reactants and products are each at their lowest found, and apart, from runs that aren't among those timed here. Free molecules and solids were relaxed in rev-vdW-DF2 too, in cells and meshes of their own, and each method has one cutoff for them and the slab. Atoms count as bonded within 1.22 times the sum of their covalent radii plus 0.1 Å, and hollows of different stacking aren't told apart.", "search": "The learned potential PET-MAD began 18 scans and 40 guesses with the bonds half made, and refined the lowest, which it also tried at 24 other places. Another learned potential climbed from 32 copies of the lowest tops. DFT tried 3 of the lowest paths, and a lower one may exist. Moves between sites and conformers are taken to be faster than the step. One calculator jumped between all these structures, which is the likely cause of any warning on its trajectory's energy.", "known_errors": ["Against 15 barriers of small molecules on Ru, Rh, Ir and NiAl, derived from measurements (three are those of functionals that match molecular beams, one of them RPBE), the mean absolute error was 0.41 eV (46% of the mean size) in rev-vdW-DF2, 0.50 (55%) in r²SCAN+rVV10, 0.35 (39%) in optB88-vdW and 0.16 (18%) in RPBE. On average rev-vdW-DF2 put the 7 from the gas 0.56 eV (77%) too low, the 5 splittings on the surface 0.29 eV (31%) too low and the 3 recombinations 0.28 eV (22%) too high. In rev-vdW-DF2, 29 differences between them of over 0.2 eV (0.87 on average) were 58% off, and 86% had the right sign. So rev-vdW-DF2 missed our pass mark (0.2 eV and 25%, with differences under 50% off and 85% right in sign). RPBE met it. Trends between faces are barely tested. No measured case had a halogen, a precursor or a large ligand, or was on Mo or a silicide.", "A random 162 steps were searched again on PET-MAD alone, about three times as hard and from another seed. In rev-vdW-DF2 its top was over 0.1 eV lower (about 14% of a typical barrier) in 24, and that much higher in 11. Only 10 of the lower ones were converged saddles that lead to the products, and those were at most 0.5 eV lower.", "As a test of the program alone, VASP made r²SCAN+rVV10 single points on the same structures for 1099 steps of smaller fragments without spin. Its barriers differed from our DFT code's by a mean 0.004 eV (0.6% of their mean size), and by at most 0.03."], "outcome": "The top is a saddle that was converged on DFT's forces, with a negative curvature along its mode. DFT relaxations from its two sides gave the structures before and after it. Those could stop at 0.05 eV/Å, so either may be a shelf and no true minimum.", "top_above_the_reactants_eV": {"rev-vdW-DF2": 0.65, "r²SCAN+rVV10": 0.73, "optB88-vdW": 0.6, "RPBE": 0.45, "range": "0.28 eV, 46% of their mean size (0.13 eV without RPBE)"}, "top_above_the_free_molecule_eV": {"rev-vdW-DF2": -0.57, "r²SCAN+rVV10": -0.94, "optB88-vdW": -0.62, "RPBE": 0.97, "range": "1.91 eV, 246% of their mean size (0.37 eV without RPBE)", "signs": "differ, but only by RPBE's"}, "reaction_energy_eV": {"rev-vdW-DF2": 0.29, "r²SCAN+rVV10": 0.18, "optB88-vdW": 0.33, "RPBE": 0.3, "range": "0.15 eV, 55% of their mean size (0.15 eV without RPBE)", "signs": "agree"}, "rates": {"about": "By transition-state theory, at kT/h over the highest in free energy of the top and the two sides, with no tunnelling, diffusion or count of equivalent paths. Where two fragments meet, a constant is per site, and is to be multiplied by both coverages. The adsorbate's atoms vibrate harmonically on a rigid slab, with imaginary modes and those under 50 cm⁻¹ raised to that, which understates the entropy of what is loosely bound.", "°C": [200, 300, 400], "forward": {"rev-vdW-DF2_zero_point_change_to_the_top_eV": -0.19, "rev-vdW-DF2_prefactor_over_the_top_at_300_°C_per_s": "9.6e+13", "log10_rate_constant_per_s": {"rev-vdW-DF2": [8.9, 9.9, 10.6], "r²SCAN+rVV10": [8.1, 9.2, 10.0], "optB88-vdW": [9.5, 10.4, 11.0], "RPBE": [11.1, 11.7, 12.1], "range": [3.0, 2.5, 2.1], "range_without_RPBE": [1.4, 1.2, 1.0]}}, "backward": {"rev-vdW-DF2_zero_point_change_to_the_top_eV": -0.02, "rev-vdW-DF2_prefactor_over_the_top_at_300_°C_per_s": "6.7e+13", "log10_rate_constant_per_s": {"rev-vdW-DF2": [10.2, 10.9, 11.4], "r²SCAN+rVV10": [8.2, 9.2, 10.0], "optB88-vdW": [11.2, 11.7, 12.0], "RPBE": [12.5, 12.7, 13.0], "range": [4.3, 3.5, 3.0], "range_without_RPBE": [3.0, 2.5, 2.0]}}, "from_the_gas": {"about": "Of an ideal gas that is trapped at every collision, and then either leaves or takes this step, on 15 sites a nm².", "collisions_per_site_and_s_at_10_Pa": [8100.0, 7300.0, 6800.0], "log10_chance_per_collision": {"rev-vdW-DF2": [0.0, 0.0, -0.2], "r²SCAN+rVV10": [0.0, 0.0, 0.0], "optB88-vdW": [0.0, 0.0, -0.1], "RPBE": [-14.2, -12.5, -11.3], "range": [14.2, 12.5, 11.3], "range_without_RPBE": [0.0, 0.0, 0.2]}}}, "in_rev-vdW-DF2": {"apart": {"Hacac*": "C to 1 Pt (×2); O to 1 Pt", "acac*": "O to 1 Pt (×2); C to 1 Pt (×2)", "H*": "H to 3 Pt"}, "along_the_path": {"before": {"eV_against_the_top_on_the_structures_mesh": -0.11, "parting_O14–H15_Å": 1.02, "bonded": "O to 1 Pt; C to 1 Pt"}, "top": {"eV_against_the_top_on_the_structures_mesh": 0.0, "parting_O14–H15_Å": 1.31, "bonded": "O to 1 Pt; C to 1 Pt; H to 1 Pt"}, "after": {"eV_against_the_top_on_the_structures_mesh": -0.13, "parting_O14–H15_Å": 2.19, "bonded": "O to 1 Pt; C to 1 Pt; H to 1 Pt"}}, "at_the_top": {"bonds_to_the_slab_Å": {"O6–Pt(s)": [2.18], "C7–Pt(s)": [2.15], "H15–Pt(s)": [1.73]}, "own_bonds_Å": {"C1–C5": 1.5, "C5–O6": 1.26, "C5–C7": 1.49, "C7–C9": 1.47, "C9–C10": 1.5, "C9–O14": 1.27}, "bader_charge_e": 0.16, "bader_charges_e": {"C1": 0.01, "C5": 0.84, "O6": -1.04, "C7": -0.1, "C9": 0.82, "C10": 0.0, "O14": -1.05}, "work_function_eV": {"clean": 5.95, "with_it": 4.83}, "d_band_centre_of_the_bonded_atoms_when_clean_eV": -2.18, "largest_move_of_a_slab_atom_Å": 0.11, "wavenumbers_cm-1": "686i 63 67 81 88 115 127 128 200 217 262 319 388 439 499 566 593 618 774 822 877 908 963 974 990 1007 1025 1170 1211 1320 1332 1350 1390 1396 1410 1414 1486 1556 2915 2926 2947 2967 3001 3056 3061", "structure_Å": "C1 0.00 0.00 3.61; H2 -0.89 0.48 3.17; H3 0.26 0.57 4.51; H4 -0.24 -1.04 3.86; C5 1.12 0.03 2.61; O6 1.54 -1.08 2.18; C7 1.81 1.28 2.23; H8 2.89 1.12 2.34; C9 1.39 2.55 2.85; C10 2.43 3.40 3.51; H11 2.04 4.41 3.71; H12 2.75 2.93 4.45; H13 3.33 3.46 2.86; O14 0.19 2.94 2.89; H15 -0.45 2.65 1.78; Pt(s) 2.04 -1.24 0.06; Pt(s) 1.69 1.57 0.11; Pt(s) -0.91 2.66 0.11"}}, "notes": ["In RPBE the reactant lies above the free molecule at this structure, so that method's rates here mean little.", "No barrier was sought between the gas and its adsorbed state."], "run_times": ["a search for a fragment's poses with the learned potential PET-MAD (91 atoms): 754 s on 16 vCPUs (AMD EPYC).", "a search for a step's saddles with the learned potential PET-MAD (91 atoms): 1,388 s on 16 vCPUs (Intel Xeon).", "rev-vdW-DF2 search for a saddle and its ends in our DFT code, with the learned potential PET-MAD choosing the steps (91 atoms): 1,970 s on 16 vCPUs (AMD EPYC).", "rev-vdW-DF2 relaxation of a slab in our DFT code (76 atoms): 85 s on 16 vCPUs (Intel Xeon).", "rev-vdW-DF2 single point on a slab in our DFT code, with a search for lower electronic states, 3 runs (76 to 91 atoms): 26 to 1,219 s each on 16 vCPUs (AMD EPYC, Intel Xeon).", "r²SCAN+rVV10 single point on a slab in our DFT code, with a search for lower electronic states, 2 runs (76 to 91 atoms): 201 to 471 s each on 16 vCPUs (AMD EPYC, Intel Xeon).", "optB88-vdW single point on a slab in our DFT code, with a search for lower electronic states, 2 runs (76 to 91 atoms): 106 to 200 s each on 16 vCPUs (AMD EPYC, Intel Xeon).", "RPBE single point on a slab in our DFT code, with a search for lower electronic states, 2 runs (76 to 91 atoms): 88 to 123 s each on 16 vCPUs (AMD EPYC, Intel Xeon).", "searches for saddles and their ends with a learned potential, and not DFT (91 atoms): 16 s on one shared H100.", "rev-vdW-DF2 force constants of an adsorbate by finite differences in our DFT code, 3 runs (91 atoms): 744 to 1,053 s each on 16 vCPUs (AMD EPYC)."]}